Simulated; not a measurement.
{"title": "A matched pair for the selective deposition of HfO₂: HfCp(NMe₂)₃, with no inhibitor, on Cu(111) and on H-terminated cristobalite", "precursor": "HfCp(NMe₂)₃ [(cyclopentadienyl)tris(dimethylamido)hafnium]", "series": ["Selective deposition: each precursor, with no inhibitor, on two surfaces. The first is bare Cu(111), and the second is α-cristobalite SiO₂(101) with 4.9 Si–H per nm²", "Selective deposition: HfCp(NMe₂)₃ [(cyclopentadienyl)tris(dimethylamido)hafnium], with no inhibitor, on two surfaces. The first is bare Cu(111), and the second is each member in turn"], "method": "Plane-wave PAW DFT, on periodic slabs. Learned potentials quenched any glass and proposed the poses and paths, and r²SCAN+rVV10 refined the lowest, so it gives the structures, bond lengths and charges. The other functionals' energies are single points on those structures, with hybrids only where the slab has a gap. A lower pose or path may exist, and only a few sorts of first reaction were searched.", "known_errors": "Such calculations failed our test of whether they predict a measured selectivity. A kinetic rule, which we fixed beforehand, turned their energies into a call of growth on one surface, on the other, or with no selectivity. It was right for 22 of 50 published cases (44%), where always saying “no selectivity” is right for 25. Of the 25 selective cases it got 6 and had 3 backwards, and it called 9 of the other 25 selective. Where all the functionals agreed it was right for 19 of 38. On 24 further cases it got 11, as does that same guess. This tests the slabs, the energies and that rule together, and says nothing of any one energy's accuracy. The simpler comparisons of rates that are given here weren't tested themselves, and neither they nor the methods' agreement should be read as a forecast of whether or where a film grows. Each surface is one small, ideal patch, which is taken to stay as it is. A rate is that of the most reactive site that was found, however scarce, so a face with few such sites can seem as reactive as one with many. Steps, grain boundaries, dirt, later reactions, the precursor's decomposition in the gas and the growth of nuclei are left out, so a ratio of first steps' rates isn't a film's selectivity. This method's transition states missed our check against measurements: r²SCAN+rVV10 put 18 of 19, mostly of small molecules on silicon and metals, lower against the gas than experiments do, and was off by 0.38 eV on average (76% of their mean size, or 3.7 decades in a rate at 250 °C), and rev-vdW-DF2 by 0.30 eV (59%). A second check judged r²SCAN+rVV10's mean errors by pass marks that we fixed beforehand. Its measurements are mostly of small molecules, and its desorptions mostly of weakly bound ones, near 200 K. The 55 free-energy barriers to desorption from metals were 22% off, mostly too high, which passes, but is no better than guessing one value for all (rev-vdW-DF2 was 30% off, mostly too low, and misses). Without Au and Ag r²SCAN+rVV10's error is 32%, which would miss. The 31 on bare oxides and graphite were 18% off, which passes (rev-vdW-DF2 was 29% off, and misses). The 20 prefactors of desorption were 1.5 decades off, mostly too high, which only just passes, but is no better than guessing one value for all. The 16 free-energy barriers to a first reaction on metals were 26% off, mostly too low, which misses (rev-vdW-DF2 was 26% off, mostly too low, and misses). The 14 free-energy barriers to a layer's decomposition on metals were 51% off, mostly too high, which misses, and is no better than guessing one value for all (rev-vdW-DF2 was 50% off, and misses). The worst was four times too high, in a perfect layer that left its fragments no free site, and 3 more layers gave no value. The 10 chances that a precursor reacts at a collision were 4.2 decades off, too high in 8, which misses, and is no better than guessing one value for all (rev-vdW-DF2 was 4.0 decades off, too high in 8, and misses). About half of those references are our estimates from the dose that saturates a face, whereas the calculation is for its best site. The 12 chances that H₂ or CH₄ reacts at a collision with a metal were 1.6 decades off, too high in 12, which passes (rev-vdW-DF2 was 1.0 decades off, too high in 10, and passes). The 43 full layers' densities were 27% off, which misses. On metals the outcome was right for 42 of 43 molecules that react on heating, and 18 of 27 that leave whole, which misses. Another 5 of its slowest cases hadn't ended. No rate was checked for a precursor of Mo, Ru or Hf, on a native oxide, or for any precursor on a layer.", "definitions": "Energies are electronic ones, in eV, with no zero-point term. A binding energy, a top and a reaction energy count from the surface and the molecule apart, and are negative where they lie lower. A reaction's top is its highest saddle, or what stands in for one, and its products may lie higher still. Its barrier is that top above the whole molecule's bound state, as it's given. No barrier was searched between that state and the gas or a path's start, so the desorption barrier is taken as the binding's size. A reaction's values are those of the site where its path was followed, and its product may lie lower at another. A table of the fastest reaction's rates takes each method's own fastest at each temperature. A star marks what is bound to the surface, and ·H a molecule or ligand that has taken up a hydrogen.", "rates": {"about": "Rates are by transition-state theory, from each named method's energies on r²SCAN+rVV10's structures, with a value for each temperature. The spread is the range of the methods' logarithms. rev-vdW-DF2 and optB88-vdW are close kin, so their agreement shows little. Gases are ideal, with their translation, rigid rotation, symmetry number and spin. Calculated vibrations are r²SCAN+rVV10's harmonic ones, of the whole molecule and of the surface's light atoms that it engages. A small imaginary one counts as real, and any under 50 cm⁻¹ is raised to that. Estimated vibrations come from a rule of ours, which turns a gas's rigid motions into soft vibrations and is fitted to calculated ones, so their prefactors are only typical ones. On 919 calculated states, most of them outside that fit, it misses the free energy's thermal part by 12% on average (about 13-fold in a rate at 280 °C), and by far more with bulky ligands, so it's shifted to match a like calculated state where there is one. Every site is taken to cover 0.2 nm², to match the calculated one, to ignore its neighbours and to trap each molecule that strikes it while it's empty. Desorption follows from that by detailed balance. “At once” marks a constant over kT/h, about 10¹³ s⁻¹, where this theory fails and no spread is given. A reaction's rate is how fast an unreacted site is converted for good, if that were its only reaction. A product can fall back until its by-product leaves, or until a further step uses it up, which is assumed to take a second. Only the time that a site spends unreacted is counted, so a rate can exceed that step's. An H atom that splits off an arriving molecule on a metal is assumed not to return. The rate includes the wait for a molecule, so it can't exceed the collisions, and methods that all reach that limit may still differ on the barrier. Tunnelling, other conformers and a weakly bound molecule's free gliding are left out, so the spread isn't the whole error. These are single steps on an ideal face, and not rates of growth.", "celsius": [150, 250, 350], "pressures_Pa": {"precursor": 10}}, "surfaces": {"Cu(111)": {"is": "bare Cu(111)", "work_function_eV": {"r²SCAN+rVV10": 4.93}}, "H-terminated cristobalite": {"is": "α-cristobalite SiO₂(101) with 4.9 Si–H per nm²", "slab's_band_edges_from_the_vacuum_eV": {"r²SCAN+rVV10": {"highest_filled": -8.14, "lowest_empty": -0.74}, "HSE06-D3(BJ)": {"highest_filled": -8.93, "lowest_empty": -0.38}}}}, "precursor_on_the_clean_surfaces": {"Cu(111)": {"cell": "0.88 nm², 64 atoms before the gas, 4×4 k-points and 510 eV", "doubts": ["Some of these results are doubtful; see the notes after them."], "whole_molecule": {"held_by": "3 bonds between its N and the face's Cu and 3 bonds between its Hf and the face's Cu", "shortest_distances_Å": {"its N to the face's Cu": 2.24, "its Hf to the face's Cu": 3.09}, "its_most_stretched_bond": "Hf–N, by 4%", "bader_charge_of_the_bound_molecule_e": 0.0, "binding_energy_eV": {"r²SCAN+rVV10": -1.37, "rev-vdW-DF2": -0.8, "optB88-vdW": -1.01, "spread": "0.57 eV (42%)"}, "vibrations": "calculated", "desorption": {"log10_prefactor_per_second_at_250_C": 21.4, "log10_rate_constant_per_second": {"r²SCAN+rVV10": [5.9, 8.9, 10.8], "rev-vdW-DF2": [12.6, "at once", "at once"], "optB88-vdW": [10.1, 12.3, "at once"], "spread": [6.7, null, null]}}}, "fastest_reaction_by_r²SCAN+rVV10_at_250_C": {"equation": "HfCp(NMe₂)₃ → C₁₁H₂₂HfN₃* + H*, by C–H scission", "doubts": ["Some of these results are doubtful; see the notes after them."], "sort": "scission of one of its C–H bonds", "lengths_at_its_top_Å": {"C–H, parting": 1.83}, "bader_charge_of_the_gas's_atoms_at_its_end_e": 0.03, "barrier_eV": {"r²SCAN+rVV10": 0.72, "rev-vdW-DF2": 0.46, "optB88-vdW": 0.47, "spread": "0.26 eV (36%)"}, "top_eV": {"r²SCAN+rVV10": -0.64, "rev-vdW-DF2": -0.34, "optB88-vdW": -0.53, "spread": "0.30 eV (47%)"}, "reaction_energy_eV": {"r²SCAN+rVV10": -0.87, "rev-vdW-DF2": -0.5, "optB88-vdW": -0.7, "spread": "0.37 eV (43%)"}, "vibrations": "calculated", "log10_prefactor_per_second_at_250_C": 15.0, "notes_on_the_results": {"doubts": ["By r²SCAN+rVV10 at 250 °C its H could return within a second, so its rate holds only if that H is carried off."]}}, "log10_rate_of_the_fastest_reaction_per_site_per_second": {"r²SCAN+rVV10": [4.1, 3.9, 3.3], "rev-vdW-DF2": [2.5, 1.6, 0.9], "optB88-vdW": [4.0, 3.3, 2.5], "spread": [1.6, 2.3, 2.4]}, "other_reactions": [{"equation": "HfCp(NMe₂)₃ → Hf(C₅H₅)(NMe₂)₂* + NMe₂*", "doubts": ["Some of these results are doubtful; see the notes after them."], "r²SCAN+rVV10": {"top_eV": -0.77, "reaction_energy_eV": -1.3}, "notes_on_the_results": {"doubts": ["At 250 °C its product mostly falls back.", "On its path the molecule comes near its periodic image, so the values include that contact."]}}, {"equation": "HfCp(NMe₂)₃ → Hf(NMe₂)₃* + C₅H₅*", "doubts": ["Some of these results are doubtful; see the notes after them."], "r²SCAN+rVV10": {"top_eV": -0.23, "reaction_energy_eV": -1.75}, "notes_on_the_results": {"doubts": ["Another proposed path, which might be lower, came to nothing in DFT.", "On its path the molecule comes near its periodic image, so the values include that contact.", "Its reaction energy is that of a lower form of the product, to which no way was calculated."]}}], "notes_on_the_results": {"doubts": ["The bound molecule comes within 2.3 Å of its periodic image, so its energy includes that contact."]}}, "H-terminated cristobalite": {"cell": "1.63 nm², 104 atoms before the gas, 1×1 k-points and 540 eV", "whole_molecule": {"held_by": "no bond or hydrogen bond, going by distances", "shortest_distances_Å": {"its Hf to the face's H": 3.36}, "bader_charge_of_the_bound_molecule_e": 0.01, "binding_energy_eV": {"r²SCAN+rVV10": -0.64, "rev-vdW-DF2": -0.56, "optB88-vdW": -0.84, "HSE06-D3(BJ)": -0.77, "ωB97M-V": -0.75, "spread": "0.28 eV (44%)"}, "vibrations": "calculated", "desorption": {"log10_rate_constant_per_second": {"r²SCAN+rVV10": [12.6, "at once", "at once"], "rev-vdW-DF2": ["at once", "at once", "at once"], "optB88-vdW": [10.2, 11.9, 13.0], "HSE06-D3(BJ)": [11.1, 12.6, "at once"], "ωB97M-V": [11.4, 12.8, "at once"]}}}, "fastest_reaction_by_r²SCAN+rVV10_at_250_C": {"equation": "Si–H* + HfCp(NMe₂)₃ → Si–NMe₂* + HfH(C₅H₅)(NMe₂)₂", "sort": "a swap of its NMe₂ for the hydrogen of the face's Si–H", "lengths_at_its_top_Å": {"Si–H, parting": 2.21, "Si–N, forming": 1.8, "Hf–H, forming": 1.94}, "barrier_eV": {"r²SCAN+rVV10": 0.71, "rev-vdW-DF2": 0.85, "optB88-vdW": 0.86, "HSE06-D3(BJ)": 0.71, "ωB97M-V": 0.62, "spread": "0.24 eV (34%)"}, "top_eV": {"r²SCAN+rVV10": 0.07, "rev-vdW-DF2": 0.29, "optB88-vdW": 0.02, "HSE06-D3(BJ)": -0.05, "ωB97M-V": -0.13, "spread": "0.42 eV"}, "reaction_energy_with_the_by_product_in_the_gas_eV": {"r²SCAN+rVV10": 0.09, "rev-vdW-DF2": 0.16, "optB88-vdW": 0.14, "HSE06-D3(BJ)": 0.0, "ωB97M-V": -0.02, "spread": "0.18 eV"}, "desorption_barrier_of_the_by_product_eV": {"r²SCAN+rVV10": 0.15, "rev-vdW-DF2": -0.02, "optB88-vdW": 0.25, "HSE06-D3(BJ)": 0.19, "ωB97M-V": 0.31, "spread": "0.33 eV (220%)"}, "vibrations": "calculated", "log10_prefactor_per_second_at_250_C": 10.6}, "log10_rate_of_the_fastest_reaction_per_site_per_second": {"r²SCAN+rVV10": [-6.3, -5.9, -5.7], "rev-vdW-DF2": [-8.9, -8.1, -7.5], "optB88-vdW": [-5.6, -5.4, -5.3], "HSE06-D3(BJ)": [-4.8, -4.8, -4.7], "ωB97M-V": [-3.9, -4.0, -4.1], "spread": [5.0, 4.1, 3.4]}, "other_reactions": [{"equation": "HfCp(NMe₂)₃ → Hf(C₅H₅)(NMe₂)₂* + NMe₂*, opening one of the face's Si–O bonds", "doubts": ["Some of these results are doubtful; see the notes after them."], "r²SCAN+rVV10": {"top_eV": 2.08, "reaction_energy_eV": 0.0}, "notes_on_the_results": {"doubts": ["Another proposed path, which might be lower, came to nothing in DFT."]}}]}}, "run_times": {"about": "Measured hours of all the calculations that this pair draws on, most of which other records share. A card is a GPU.", "programs": ["dft", "dft", "PET-MAD-S 1.6.0", "dft-python", "simple-dftd3 1.7"], "r²SCAN+rVV10": {"core_hours": 1075.85}, "rev-vdW-DF2": {"core_hours": 47.23}, "optB88-vdW": {"core_hours": 44.65}, "HSE06-D3(BJ)": {"core_hours": 16.7}, "ωB97M-V": {"core_hours": 84.29, "card_hours": 0.01}, "searches, and other runs": {"core_hours": 291.17, "card_hours": 0.12}}}